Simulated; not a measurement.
{"formula": "Y5CoTe2", "space_group": "Pnma", "property": "orbital make-up of the electronic states", "method": {"name": "r²SCAN+rVV10, with Löwdin's projections of the states", "program": "our DFT code", "known_error": "In our tests on 61 crystals, our DFT code and VASP agreed within 0.05 eV on a centre and 1 point on a share nine times in ten, but another choice of orbitals often changes a share by 10 to 60% of itself, and typically moves a centre by 0.1 eV, or by 0.3 for an early metal's d and 0.7 for a metal's p."}, "notes": ["Our DFT code projects the states on free atoms' orbitals, made orthogonal by Löwdin's method, and our own script averages over energy, so counts and shares are approximate.", "A shell's centre is the mean energy of the middle 80% of its filled states, over all its element's atoms, and its marks are the means around their 10% and 90% points. Its count includes its share of the bonds, so a formally empty shell has one too.", "Energies are from the Fermi level, and states are counted down to −12 eV, or −17 for Y 4d, Te 5s and Te 5p. A shell may have gaps between its marks, so its centre is a mean and needn't be a level. Weight in a distant band can pull a mark far out, and the centre too.", "Densities of states are of both spins, and are converged to about 5%, except beside narrow peaks and in dips. Those at the Fermi level are averaged over about 0.1 eV, so beside a steep edge they take in its tail.", "The rest of the states lies in shells that aren't named, such as most elements' outer s, or in no orbital, as between the atoms. Most metals' empty p shells aren't projected on, so their neighbours' counts and shares take in part of that weight.", "The d shell of Y is wide enough to take in part of the neighbours' states, so its weight in the filled states and at the Fermi level can be too high.", "These states are calculated without spin–orbit coupling, which would split Te 5p.", "The remaining notes are on the crystal's structure and ground state.", "r²SCAN+rVV10 can give a metal moments that are too large, or that the real one lacks, and can choose the wrong order."], "values": {"filled_shells": {"Y 4d": {"electrons_per_atom": 2.2, "centre_eV": -1.91, "lower_mark_eV": -5.8, "upper_mark_eV": -0.3}, "Co 3d": {"electrons_per_atom": 7.8, "centre_eV": -1.96, "lower_mark_eV": -2.6, "upper_mark_eV": -1.1}, "Te 5s": {"electrons_per_atom": 1.6, "centre_eV": -12.79, "lower_mark_eV": -13.1, "upper_mark_eV": -12.3}, "Te 5p": {"electrons_per_atom": 4.4, "centre_eV": -4.59, "lower_mark_eV": -5.6, "upper_mark_eV": -3.4}}, "states_at_the_fermi_level_per_eV_per_atom": 0.62, "mean_states_per_eV_per_atom_in_ranges_from_the_fermi_level": {"−1.5 to 0 eV": 0.83, "−0.3 to 0 eV": 0.7, "0 to 0.3 eV": 0.76, "0 to 1.5 eV": 0.86}, "shares_at_the_fermi_level_percent": {"Y 4d": 73, "Co 3d": 7, "Te 5p": 3, "the rest": 17}, "states_at_the_fermi_level_per_eV_per_atom_of_its_element": {"Y 4d": 0.72, "Co 3d": 0.33, "Te 5s": 0.011, "Te 5p": 0.064}}, "structure": {"cell": {"a": 12.338, "b": 8.604, "c": 7.949}, "sites": [["Y", "4c", 0.0011, 0.25, 0.0497], ["Y", "4c", 0.1868, 0.25, 0.6307], ["Y", "4c", 0.2975, 0.25, 0.1622], ["Y", "8d", 0.07, 0.5456, 0.3274], ["Co", "4c", 0.0122, 0.25, 0.4167], ["Te", "8d", 0.1754, 0.008, 0.9418]], "relaxed_in": "r²SCAN+rVV10", "starting_structure": "a calculated one from the Alexandria database"}, "ground_state": {"method": "r²SCAN+rVV10", "program": "our DFT code", "energy_above_hull_meV_per_atom": 23, "magnetic_order": "antiferromagnetic"}, "notes_on_the_results": {"notes": ["Within 1.5 eV of the Fermi level the density of states, per eV and atom and averaged over about 0.1 eV, is highest (1.69) at the lower end of that range. Within 1.5 eV of the Fermi level it is lowest (0.57) at −0.80 eV."]}, "run_times": {"this_property": ["Our DFT code, r²SCAN+rVV10 single point with density of states (32 atoms, 60 k-points, 432-point k-mesh for the density of states, spin-polarised): 49 min on 16 vCPUs (Intel Xeon)."]}}